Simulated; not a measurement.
{"formula": "CdVF6", "space_group": "P-1", "property": "Bader charges", "method": {"name": "r²SCAN+U (U = 1 eV on V), with Bader's analysis of the density", "program": "our DFT code", "known_error": "In our tests on over 100 crystals, our DFT code's and VASP's mean charges of an element differed by 0.01 e in the median, and by about 0.3 e at most, in perchlorates, where our DFT code's match a calculation with all the electrons."}, "notes": ["A Bader charge is not an oxidation state: in a salt it's usually smaller, and in an alloy it also counts how the atoms share the space.", "Our own script averages the atoms' charges, and gives any maximum of the density on a bond between two like atoms of a non-metal or metalloid to those atoms.", "The remaining notes are on the crystal's structure and ground state.", "The crystal's structure is within 0.1 Å of space group R-3.", "In our tests on five chlorides and bromides, the gap in r²SCAN with a U was up to 1.5 eV too narrow. We have tested no fluoride, whose gap may be several eV too narrow.", "r²SCAN+U can choose the wrong magnetic order, or give one to a crystal that really has none.", "A U can give moments to a compound with one d electron that really has none, as it does the metal SrVO₃, and VO₂, whose ions really pair.", "With a U, an order of the d orbitals can distort a crystal far more than it really does."], "caution": "The crystal's structure or ground state is in some doubt; see the notes after the results.", "structure": {"cell": {"a": 5.131, "b": 5.152, "c": 5.615, "alpha": 62.72, "beta": 63.32, "gamma": 60.47}, "sites": [["Cd", "1a", 0, 0, 0], ["V", "1h", 0.5, 0.5, 0.5], ["F", "2i", 0.139, 0.417, 0.7216], ["F", "2i", 0.2793, 0.8667, 0.2703], ["F", "2i", 0.4103, 0.7157, 0.7288]], "relaxed_in": "r²SCAN+U (U = 1 eV on V)", "starting_structure": "a calculated one, made by putting other elements into a structure from the Materials Project or the Crystallography Open Database and relaxing it with the learned potential PET-OMat"}, "values": {"mean_charges_e": {"Cd": 1.58, "V": 2.46, "F": -0.67}, "mean_basin_volumes_Å3": {"Cd": 14.3, "V": 6.4, "F": 14.8}}, "ground_state": {"method": "r²SCAN+U", "program": "our DFT code", "energy_above_hull_meV_per_atom": 0, "magnetic_order": "ferromagnetic", "kind_of_order_is_decided_in_this_method": false}, "notes_on_the_results": {"notes": ["The remaining notes are on the crystal's structure and ground state.", "The crystal's relaxation began in space group R-3 with 8 atoms in the primitive cell, and didn't keep that symmetry.", "The magnetic order is undecided, since the lowest states are too close to rank with confidence.", "The gap depends on the order: in r²SCAN+U and on the same k-points, another state, with opposed spins and no net moment, has a gap that is 0.12 eV wider."]}, "run_times": {"this_property": ["Our DFT code, r²SCAN+U single point with Bader charges (8 atoms, 384 k-points, spin-polarised): 54 s on 16 vCPUs (Intel Xeon)."]}}